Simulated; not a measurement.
{"formula": "MnPtTeO6", "space_group": "P-31c", "property": "lattice thermal conductivity", "of": {"temperature_K": 600}, "method": {"name": "the phonons' Boltzmann equation with three-phonon, four-phonon and isotope scattering but none by spins, and wave-like tunnelling between branches, on forces from r²SCAN+U", "program": "The DFT code, phono3py 4.13 and FourPhonon 1.3, with our own scripts for the force constants", "known_error": "In our test of r²SCAN near 300 K on 44 crystals that are bonded in three dimensions, it lay typically 13% above single crystals' measured values and 50% above polycrystals', and one in ten was off by a factor of 2. None of those was a metal or a magnet, or held hydrogen."}, "notes": ["The crystal is taken as perfectly ordered, and any mixing of its elements on one kind of site, as in a solid solution, would usually lower the conductivity, and greatly if their masses differ widely.", "The conductivity is a mean over directions, for the perfect lattice as it is at 0 K, whether or not that survives to this temperature.", "The force constants were fitted to the forces in 78 randomly displaced supercells, with Born charges found by perturbation theory with PBEsol+U, on the crystal as relaxed in that, with a U of 3.9 eV on Mn.", "The forces are those of the antiferromagnetic state that was calculated, at 0 K. Heat that the spins carry is left out, and so is their scattering of phonons. That scattering would lower the lattice's part, above all where the spins are disordered. In our test at 300 K, MnF₂, MnO and MnTe, and NiO and Fe₂O₃ with a U, came out at 0.7 to 1.4 times their measured conductivities, but Cr₂O₃ at 3.4 times.", "The strongest bonds set the cubic forces' share, which says little of a loosely held atom.", "The carriers' medians are weighted by the heat that each mode carries, and that of the free path needn't be the product of the other two. These medians follow whichever modes still carry the heat, so more scattering can raise them.", "The carriers' speed along a direction is only its part that way, and the figures that name no direction are of the mean.", "Branches are counted from the lowest at each wavevector.", "The phonons' mesh has 405 wavevectors, and a listed mode's share of the heat is that of all its equivalent wavevectors together. The modes nearest Γ also stand for the longer waves that the mesh misses, so their shares, and those of the lowest frequencies, depend on the mesh.", "Tunnelling between branches is in the conductivity, and is left out of the shares of the heat and of the medians.", "The heat capacity and the diffusivity too are the vibrations' alone.", "Wavevectors q are in the reciprocal axes of the conventional cell.", "The values leave out spin–orbit coupling.", "The remaining notes are on the crystal's structure and ground state.", "In our tests on oxides of divalent Mn or Ni, the gap in r²SCAN with a U was mostly too narrow, by up to 1.8 eV.", "r²SCAN+U can choose the wrong magnetic order, or give one to a crystal that really has none."], "values": {"conductivity_W_per_m_K": 6.0, "conductivity_by_axis_W_per_m_K": {"a": 7.7, "b": 7.7, "c": 2.7}, "isotopically_pure_conductivity_W_per_m_K": 6.0, "conductivity_in_100_nm_grains_W_per_m_K": 4.4, "conductivity_by_axis_within_one_100_nm_grain_W_per_m_K": {"a": 5.5, "b": 5.5, "c": 2.1}, "frequency_below_which_heat_is_carried_in_100_nm_grains_cm-1": {"50%": 88, "90%": 217}, "percent_of_heat_by_the_lowest_three_branches_in_100_nm_grains": 51, "lattice_thermal_diffusivity_mm2_per_s": 1.9, "isochoric_heat_capacity_MJ_per_m3_K": 3.2, "heat_carriers": {"median_free_path_nm": 22, "median_speed_km_per_s": 2.8, "median_lifetime_ps": 7.4, "percent_of_heat_capacity_that_carries_half_the_heat": 1.2}, "heat_carriers_along_the_best_direction": {"median_speed_km_per_s": 2.4, "median_lifetime_ps": 7.2, "percent_of_heat_capacity_that_carries_half_the_heat": 0.68}, "heat_carriers_along_the_worst_direction": {"median_speed_km_per_s": 1.6, "median_lifetime_ps": 8.5, "percent_of_heat_capacity_that_carries_half_the_heat": 0.58}, "frequency_below_which_heat_is_carried_cm-1": {"50%": 72, "90%": 152}, "percent_of_heat_by_frequency_cm-1": {"0 to 50": 22, "50 to 75": 31, "75 to 100": 18, "100 to 125": 12, "125 to 150": 8, "150 to 175": 1, "175 to 200": 1, "200 to 225": 1, "225 to 250": 2, "over 250": 4}, "percent_of_heat_by_branch": {"1": 13, "2": 25, "3": 22, "4": 7, "5": 13, "6": 8, "7 to 54": 12}, "modes_that_carry_the_most_heat": [{"branch": 3, "at": "q = (1/9, 0, 0)", "equivalent_wavevectors": 6, "frequency_cm-1": 52, "speed_km_per_s": 6.2, "lifetime_ps": 24, "percent_of_heat": 8.7}, {"branch": 2, "at": "q = (1/9, 0, 0)", "equivalent_wavevectors": 6, "frequency_cm-1": 28, "speed_km_per_s": 3.3, "lifetime_ps": 82, "percent_of_heat": 8.3}, {"branch": 3, "at": "q = (1/9, 0, 1/5)", "equivalent_wavevectors": 12, "frequency_cm-1": 58, "speed_km_per_s": 5.5, "lifetime_ps": 10, "percent_of_heat": 4.8}, {"branch": 1, "at": "q = (1/9, 0, 1/5)", "equivalent_wavevectors": 12, "frequency_cm-1": 30, "speed_km_per_s": 2.7, "lifetime_ps": 22, "percent_of_heat": 2.5}, {"branch": 2, "at": "q = (2/9, −1/9, 1/5)", "equivalent_wavevectors": 6, "frequency_cm-1": 52, "speed_km_per_s": 3.1, "lifetime_ps": 31, "percent_of_heat": 1.9}, {"branch": 5, "at": "q = (2/9, 0, 1/5)", "equivalent_wavevectors": 12, "frequency_cm-1": 103, "speed_km_per_s": 5.2, "lifetime_ps": 5.5, "percent_of_heat": 1.8}, {"branch": 2, "at": "q = (1/9, 0, 1/5)", "equivalent_wavevectors": 12, "frequency_cm-1": 33, "speed_km_per_s": 3.1, "lifetime_ps": 12, "percent_of_heat": 1.8}, {"branch": 2, "at": "q = (1/9, 1/9, 0)", "equivalent_wavevectors": 6, "frequency_cm-1": 48, "speed_km_per_s": 3.3, "lifetime_ps": 23, "percent_of_heat": 1.7}], "heat_capacity_weighted_anharmonic_linewidth_percent_of_frequency": 1.8, "cubic_forces_at_classical_thermal_displacements_percent_of_harmonic": 17, "four_phonon_percent_of_heat_carrying_phonons_scattering": 8, "tunnelling_percent_of_conductivity": 6}, "structure": {"cell": {"a": 5.168, "c": 9.218}, "sites": [["Mn", "2b", 0, 0, 0], ["Pt", "2c", "1/3", "2/3", 0.25], ["Te", "2d", "2/3", "1/3", 0.25], ["O", "12i", 0.0093, 0.3585, 0.6353]], "relaxed_in": "r²SCAN+U (U = 1.7 eV on Mn)", "starting_structure": "a calculated one from the Alexandria database"}, "ground_state": {"method": "r²SCAN+U", "program": "dft", "energy_above_hull_meV_per_atom": 0, "magnetic_order": "antiferromagnetic"}, "notes_on_the_results": {"notes": ["The conductivity would be 10% higher without four-phonon scattering, and unchanged in the relaxation-time approximation.", "Our own correction for the longest sound waves, which phono3py's mesh samples poorly, gives 12% of the conductivity.", "The grains' walls are taken to scatter every phonon. The conductivity in grains includes 0.34 W/(m K) of tunnelling, which was calculated again with the walls' scattering added to the modes' widths. The values by axis within one grain include tunnelling.", "Tunnelling isn't calculated again for the mean values without four-phonon scattering and with one isotope of each element, but is held at 0.34 W/(m K).", "By the fitted force constants, the lowest optical mode at Γ is 67 cm⁻¹, moving the atoms mostly perpendicular to c, with 50% of its kinetic energy on Pt, 29% on Te and 21% on O; and the lowest mode of the waves that double the cell, at A, is 44 cm⁻¹, moving the atoms mostly perpendicular to c, with 44% of its kinetic energy on Pt, 28% on Te and 20% on O. A mode can be low because its atoms are heavy, so these shares needn't show which atom is held most loosely.", "A separate calculation of its harmonic spectrum, by frozen waves, found no imaginary mode at its own wavevectors."]}, "run_times": {"this_property": ["Drawing of randomly displaced supercells: 2 s on 4 vCPUs (AMD EPYC).", "r²SCAN+U single point, 82 runs (spin-polarised): from 9 s (54 atoms, 6 k-points) to 47 s (90 atoms, 2×2×2 k-mesh) on 16 vCPUs (AMD EPYC), summing to 31 min.", "PBEsol+U single point (18 atoms, 48 k-points, spin-polarised): 9 s on 4 vCPUs (AMD EPYC).", "PBEsol+U single point (18 atoms, 196 k-points, spin-polarised): 10 s on 16 vCPUs (AMD EPYC).", "PBEsol+U relaxation (18 atoms, 48 k-points, spin-polarised, 6 steps): 11 s on 16 vCPUs (AMD EPYC).", "PBEsol+U single point with band energies, 2 runs (18 atoms, 196 k-points, spin-polarised): 12 s (bands at 56 k-points) and 18 s (bands at 73 k-points) on 16 vCPUs (AMD EPYC).", "PBEsol+U DFPT permittivity and Born charges with their ground state (18 atoms, 75 k-points, further k-points of its own for the field's response, spin-polarised): 33 s on 16 vCPUs (AMD EPYC).", "phono3py and FourPhonon, phonon Boltzmann transport with three-phonon scattering and randomly sampled four-phonon processes, after a fit of force constants to given forces (18 atoms, 405 three-phonon q-points): 4.0 min on 16 vCPUs (AMD EPYC).", "Together these used 9.7 vCPU-hours."]}}